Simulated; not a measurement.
{"reaction": "GaMe2Et → GaMeEt + Me", "what": "Loss of Me from ethyldimethylgallium as a radical, in the gas", "ligands": {"Me": "methyl", "Et": "ethyl"}, "about": "Each species is calculated as one uncharged molecule in vacuum, in its lowest form found, whatever its form in a real solid, liquid or vapour. Molecules are chosen to fill series, and some have never been made.", "series": ["Loss of Me from MMe2Et as a radical, in the gas", "Loss of X from GaEtX2 as a radical, in the gas", "Loss of Me from GaMe2Z as a radical, in the gas"], "method": {"program": "The DFT code, in Gaussian basis sets, with all electrons and scalar relativity (X2C).", "structures": "Shapes, conformers and spins were searched with the learned potential OrbMol-v2. The lowest few of each spin were then relaxed in PBE0-D3(BJ), which also gave the harmonic vibrations. That used x2c-TZVPPall on C and H, and the energies' basis on other atoms.", "energies": "Single points on those structures, each with a search for lower electronic states, in x2c-TZVPPall (quadruple zeta from K on) with added diffuse functions, and with no counterpoise correction. Open shells are unrestricted, and so is a singlet where that lowers it. Each species has the spin that is lowest in ωB97M-V, which is the main method. ωB97M(2) is a double hybrid.", "CCSD(T)": "On restricted Hartree–Fock orbitals, in x2c-TZVPPall, plus MP2's change on going to x2c-QZVPPall with added diffuse functions. Hf to Hg instead have cc-pwCVTZ-PP and cc-pwCVQZ-PP, with core potentials. The valence is correlated, with any shells just under it, and the rest is frozen. It isn't extrapolated to a complete basis.", "thermal_terms": "An ideal gas at 1 bar, of rigid rotors with PBE0-D3(BJ)'s unscaled harmonic vibrations. The entropy of modes under about 100 cm⁻¹ is damped by Grimme's formula. Only one conformer counts, so entropies and free energies of floppy molecules are rough. All the methods share these terms, and the spin–orbit shift.", "charges_and_bond_orders": "Intrinsic charges and spin populations come from the DFT code's own form of intrinsic atomic orbitals, and bond orders are Wiberg–Mayer indices in similar orbitals.", "spin_orbit_coupling": "Only degenerate radicals' first-order lowering is counted, from their PBE0 orbitals, or for a free atom from the DFT code's built-in PBE atom."}, "check_against_measurements": "This reaction counts as unchecked, as the check had too few cases like it. On 36 measured main-group bond enthalpies (nearly all to H, halogens or alkyls, and none of them to Ga or In), ωB97M-V is off by a mean of 10 kJ/mol (3.1%), and passes the marks that were set beforehand.", "check_of_the_search": "Of 139 random reactions that were searched again, with 2.5 times the effort and other random starts, 0 of 263 species and 2 of 32 saddles came out over 4 kJ/mol lower. The largest fall in a barrier was 41 kJ/mol (13%). The reaction enthalpies moved by a mean of 0.1 kJ/mol (0.04%). That leaves out 1 whose repeat hadn't ended.", "products_less_reactants": {"enthalpy_at_298_K_kJ_per_mol": {"ωB97M-V": 316.7, "PBE0-D3(BJ)": 305.9, "r²SCAN-D4": 291.4, "ωB97M(2)": 320.5, "CCSD(T)": 318.0}, "agreement": "The 5 values agree on its sign. They span 29 kJ/mol, or 9% of ωB97M-V's.", "its_parts_kJ_per_mol": {"ωB97M-V electronic energy": 330.6, "spin–orbit shift": 0.0, "PBE0-D3(BJ) zero-point energy": -18.0, "heating to 298 K": 4.1}, "PBE0-D3(BJ)_entropy_at_298_K_J_per_mol_K": 150, "ωB97M-V_Gibbs_energy_at_1_bar_kJ_per_mol": {"298 K": 272, "500 K": 240, "700 K": 208}, "D3(BJ)_dispersion's_part_of_PBE0's_value_kJ_per_mol": 5.6}, "the_broken_bond_in_PBE0-D3(BJ)": {"ligand": "Me", "distances_Å": {"Ga–C": 1.966}, "bond_order": 0.87, "relaxed_force_constant_N_per_m": 224, "ligand's_intrinsic_charge_e": -0.32, "ligand's_Bader_charge_e": -0.44, "electronic_energy_to_part_the_unrelaxed_fragments_kJ_per_mol": 358, "their_relaxation_afterwards_kJ_per_mol": {"the rest": -2, "the ligand": -37}}, "ceilings_on_the_rate": {"method": "A rough ceiling, as no path was searched: the equilibrium constant, times the rate at which the two products would rejoin if every collision of hard spheres 5 Å across did so, and at most kT/h. A barrier to rejoining, a change of spin or the need to line up makes the real rate lower, perhaps by powers of ten. It's the forward rate alone, in the high-pressure limit, so a small molecule at a reactor's pressure can be far slower, and a surface far faster. The rates aren't checked against measurements, and an error of 10 kJ/mol changes one 8-fold at 300 °C. The methods share their entropies, whose error can be tenfold too, and isn't in the spread.", "200 °C": {"log10_of_the_rate_per_s": {"ωB97M-V": -17.0, "PBE0-D3(BJ)": -15.8, "r²SCAN-D4": -14.2, "ωB97M(2)": -17.4, "CCSD(T)": -17.1}, "spread_across_methods_in_powers_of_ten": 3.2, "in_ωB97M-V": {"set_by": "the products' parting", "ΔH_kJ_per_mol": 317, "log10_of_the_prefactor_of_exp(−ΔH/RT)_per_s": 18.0}}, "300 °C": {"log10_of_the_rate_per_s": {"ωB97M-V": -10.8, "PBE0-D3(BJ)": -9.9, "r²SCAN-D4": -8.5, "ωB97M(2)": -11.2, "CCSD(T)": -11.0}, "spread_across_methods_in_powers_of_ten": 2.7, "in_ωB97M-V": {"set_by": "the products' parting", "ΔH_kJ_per_mol": 316, "log10_of_the_prefactor_of_exp(−ΔH/RT)_per_s": 18.0}}, "400 °C": {"log10_of_the_rate_per_s": {"ωB97M-V": -6.6, "PBE0-D3(BJ)": -5.7, "r²SCAN-D4": -4.6, "ωB97M(2)": -6.9, "CCSD(T)": -6.7}, "spread_across_methods_in_powers_of_ten": 2.3, "in_ωB97M-V": {"set_by": "the products' parting", "ΔH_kJ_per_mol": 315, "log10_of_the_prefactor_of_exp(−ΔH/RT)_per_s": 17.9}}}, "species": [{"species": "GaMe2Et", "name": "ethyldimethylgallium", "formula": "C4H11Ga", "spin": "singlet", "starts_relaxed": {"by the learned potential": 24, "by DFT, until clearly higher": 2}, "in_PBE0-D3(BJ)": {"bonds_to_the_centre": [{"ligand": "Me", "count": 2, "distances_Å": {"Ga–C": 1.966}, "bond_order": 0.87, "relaxed_force_constant_N_per_m": 224, "ligand's_intrinsic_charge_e": -0.32}, {"ligand": "Et", "count": 1, "distances_Å": {"Ga–C": 1.971}, "bond_order": 0.86, "relaxed_force_constant_N_per_m": 220, "ligand's_intrinsic_charge_e": -0.3}], "angles_degrees": {"C–Ga–C": [119, 120, 121]}, "centre's_charge_e": {"intrinsic": 0.93, "Bader": 1.31}, "dipole_moment_D": 0.1, "highest_filled_level_eV": -7.0, "orbital_gap_eV": 6.46, "zero_point_energy_kJ_per_mol": 355.4, "entropy_at_298_K_J_per_mol_K": 402, "strongest_harmonic_infrared_bands_[cm⁻¹,km/mol]": [[565, 48], [576, 41], [708, 41], [776, 66], [3029, 70]], "atoms_Å": "Ga 0.000 0.000 0.000; C 1.900 -0.222 -0.453; H 2.381 0.714 -0.739; H 2.008 -0.931 -1.279; H 2.443 -0.645 0.396; C -1.029 -1.574 0.570; H -0.543 -2.063 1.418; H -2.054 -1.329 0.853; H -1.064 -2.309 -0.239; C 0.009 2.892 -0.663; C -0.863 1.768 -0.117; H 0.352 2.679 -1.678; H 0.904 3.038 -0.054; H -0.520 3.849 -0.695; H -1.227 2.014 0.887; H -1.771 1.651 -0.721"}}, {"species": "GaMeEt", "name": "ethyl(methyl)gallium", "formula": "C3H8Ga", "spin": "doublet", "⟨S²⟩_in_ωB97M-V": 0.753, "starts_relaxed": {"by the learned potential": 24, "by DFT, until clearly higher": 3}, "in_PBE0-D3(BJ)": {"bonds_to_the_centre": [{"ligand": "Me", "count": 1, "distances_Å": {"Ga–C": 1.989}, "bond_order": 0.91, "relaxed_force_constant_N_per_m": 193, "ligand's_intrinsic_charge_e": -0.29}, {"ligand": "Et", "count": 1, "distances_Å": {"Ga–C": 1.999}, "bond_order": 0.9, "relaxed_force_constant_N_per_m": 181, "ligand's_intrinsic_charge_e": -0.27}], "angles_degrees": {"C–Ga–C": [118]}, "centre's_charge_e": {"intrinsic": 0.56, "Bader": 0.79}, "centre's_intrinsic_spin_population": 0.75, "dipole_moment_D": 0.69, "highest_filled_level_eV": -4.87, "orbital_gap_eV": 2.94, "zero_point_energy_kJ_per_mol": 259.2, "entropy_at_298_K_J_per_mol_K": 357, "strongest_harmonic_infrared_bands_[cm⁻¹,km/mol]": [[530, 48], [707, 25], [3034, 65], [3096, 22], [3114, 45]], "atoms_Å": "Ga 0.000 0.000 0.000; C -0.500 0.882 1.711; H -0.087 1.895 1.722; H -0.145 0.343 2.587; H -1.590 0.962 1.760; C -0.117 0.198 -3.006; C -0.508 0.895 -1.714; H 0.965 0.067 -3.079; H -0.438 0.760 -3.888; H -0.562 -0.797 -3.075; H -1.594 1.037 -1.648; H -0.068 1.897 -1.651"}}, {"species": "Me", "name": "methyl radical", "formula": "CH3", "smiles": "[CH3]", "spin": "doublet", "⟨S²⟩_in_ωB97M-V": 0.753}], "run_times": ["search over shapes, conformers and spins, with the learned potential OrbMol-v2, 3 runs (4 to 16 atoms): 14 to 38 s each on 4 vCPUs (AMD EPYC, Intel Xeon).", "PBE0-D3(BJ) relaxations and vibrations, in the DFT code (16 atoms): 135 s on 8 vCPUs (AMD EPYC).", "single points in four functionals, with PBE0's charges and bond orders, in the DFT code (16 atoms): 76 s on 8 vCPUs (AMD EPYC).", "PBE0-D3(BJ) relaxations and vibrations, in the DFT code, 2 runs (4 to 12 atoms): 14 to 261 s each on 4 vCPUs (AMD EPYC, Intel Xeon).", "single points in four functionals, with PBE0's charges and bond orders, in the DFT code, 2 runs (4 to 12 atoms): 15 to 108 s each on 4 vCPUs (AMD EPYC).", "CCSD(T) in a triple-zeta basis, and MP2 in a quadruple-zeta one, in the DFT code, 2 runs (12 to 16 atoms): 74 to 132 s each on 16 vCPUs (AMD EPYC).", "CCSD(T) in a triple-zeta basis, and MP2 in a quadruple-zeta one, in the DFT code (4 atoms): 4 s on 4 vCPUs (AMD EPYC).", "PBE0-D3(BJ) single points of the two unrelaxed fragments, in the DFT code (12 atoms): 9 s on 4 vCPUs (AMD EPYC)."]}